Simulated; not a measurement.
{"formula": "LaAu2F8", "space_group": "I422", "property": "electric field gradients and quadrupole couplings", "method": {"name": "r²SCAN", "program": "dft", "known_error": "In our tests on 74 crystals, none a known magnet or with a U, 83 quadrupole couplings lay typically 10% from the measured ones, but small ones can be far off, and in four salts with nearly degenerate d orbitals Fe's Mössbauer splittings were mostly 1.6 to 3 times too large."}, "notes": ["The gradients are for atoms at rest. Vzz is the tensor's principal value of largest size. A coupling is the size of eQVzz/h, for the isotope's tabulated quadrupole moment Q (Stone, IAEA, INDC(NDS)-0833, 2021). The gradients are calculated with harder PAW data than usual, which can change the gradients at elements other than Au by about a tenth.", "Spin–orbit coupling is left out, which can move the gradients at and beside Au. In our tests it moved some heavy elements' by next to nothing, and Bi's in Bi₂Se₃ by over half.", "The gradients are those of the magnetic state, whose order, uneven filling of the orbitals or slight distortion can give a site a gradient or an asymmetry that the structure's symmetry forbids. Where it makes a site's atoms differ, the largest is given. An NQR line leaves out the hyperfine field of that order, which would split it.", "The remaining notes are on the crystal's structure and ground state.", "Without a U, r²SCAN can turn an insulating oxide or halide with moments into a metal.", "r²SCAN can give a metal moments that are too large, or that the real one lacks, and can choose the wrong order."], "caution": "Some of these results are doubtful; see the notes after them.", "values": {"sites": {"La": {"Vzz_1e21_V_per_m2": 4.29, "asymmetry": 0.0, "isotope": "139La", "quadrupole_coupling_size_MHz": 21.4, "highest_NQR_line_MHz": 4.58}, "F": {"Vzz_1e21_V_per_m2": 16.9, "asymmetry": 0.08}}}, "structure": {"cell": {"a": 5.736, "c": 11.115}, "sites": [["La", "2a", 0, 0, 0], ["Au", "4d", 0, 0.5, 0.25], ["F", "16k", 0.1635, 0.3124, 0.8781]], "relaxed_in": "r²SCAN", "starting_structure": "a calculated one from the Alexandria database"}, "ground_state": {"method": "r²SCAN", "program": "dft", "energy_above_hull_meV_per_atom": 95, "magnetic_order": "ferromagnetic", "kind_of_order_is_decided_in_this_method": false}, "notes_on_the_results": {"notes": ["By Löwdin's projections, Au's d orbitals hold 9.02 electrons, and dxy + dx²−y² − (dxz + dyz)/2 − dz² is −0.74, with z along the axis of Vzz. These counts move charge from anions to cations, so they compare only between sites with like neighbours, and to about 0.03 electron. A positive imbalance makes Vzz more positive, but uneven p orbitals, which aren't counted, often outweigh it.", "At La and F, a coarser mesh of k-points may change the gradient by up to a quarter, or by 0.04 × 10²¹ V/m² where it is small.", "The remaining notes are on the crystal's structure and ground state.", "The magnetic order is undecided, since the lowest states are too close to rank with confidence.", "The ground state's Fermi level lies about 0.3 eV above a gap of about 1.6 eV, with 1 electron between them for every 11 atoms, and about 0.2 eV below a gap of about 0.4 eV, with 1 hole between them for every 11 atoms."]}, "run_times": {"this_property": ["r²SCAN single point with electric field gradients, 2 runs (11 atoms, spin-polarised, 800 eV cutoff): 35 s (600 k-points) and 66 s (1,024 k-points) on 16 vCPUs (AMD EPYC).", "r²SCAN single point (11 atoms, 600 k-points, spin-polarised): 28 s on 16 vCPUs (AMD EPYC).", "Together these used 34 vCPU-minutes."]}}